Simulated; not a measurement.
{"series": "On ZnF₂(110), Al(CH₃)₂L hands one L to one Zn atom, and leaves with one of the surface's halogen atoms", "what_changes": "the ligand L", "about": "These values are gathered from the members' own records, and the series may have further members that aren't given here. A pair of members is compared in the methods that have both. The methods disagree on it if two put it in opposite orders, each by more than any stated margin, and it's otherwise too close to tell if one is within that margin. Signs are counted likewise. A percentage is null where the mean size is within the margin. Agreement between methods doesn't show that they're right.", "quantities": [{"quantity": "the adsorption energy, in eV", "methods_and_checks": ["A model of a step in thermal atomic layer etching. Materials and reagents are varied systematically, so this pair needn't be a known or workable etch. A star marks what is bound to the surface. Each gas is the one written molecule, though some would condense or form dimers, as those of Al and Ga do strongly. Plane-wave PAW DFT on slabs in the DFT code, with no zero-point terms. A learned potential proposed the structures, r²SCAN+rVV10 converged them, and any other method is a single point on those. This sort missed our check against the temperatures at which chlorosilanes begin to exchange Cl for F on fluoride powders, which tests only an order. Over 14 cases, the path's highest point over the free reagent in r²SCAN+rVV10 put 16 of 22 like pairs (73%) in the measured order, where the mark was 75% and chance gives 50%. No other reagent or sort of surface was tested. Si(CH₃)₄, which doesn't react, lay above SiCl₄ on 5 of the 5 fluorides that have both values, where the mark was 5 of 6. No single step's measured barrier was found. RPBE has no dispersion term, so can put a state that dispersion binds, as it does a large adsorbed molecule, far too high. The methods' agreement is therefore also counted without it. A search with twice the effort and another seed led DFT to a highest saddle or a product over 0.1 eV lower in 8 of 28 repeated cases (by up to 1.19 eV), and to another sort of outcome in 3. On bare oxides alone, it found a lower one in 4 of 7. "], "members": [{"member": "CH₃", "note": "F* + Al(CH₃)₃ → CH₃* + AlF(CH₃)₂. The gas is bound as an adduct, by its Al to the surface's F. Its own record lists a doubt.", "r²SCAN+rVV10": -1.81, "HSE06-D3(BJ)": -1.57, "rev-vdW-DF2": -1.38, "RPBE": -0.08, "ωB97M-V": -1.68}, {"member": "Cl", "note": "F* + AlCl(CH₃)₂ → Cl* + AlF(CH₃)₂. The gas is bound as an adduct, by its Al to the surface's F. Its own record lists a doubt.", "r²SCAN+rVV10": -2.22, "HSE06-D3(BJ)": -1.97, "rev-vdW-DF2": -1.73, "RPBE": -0.29, "ωB97M-V": -2.1}], "agreement": {"margin": 0.03, "all methods but RPBE": {"on_each_member's_sign": {"agree": 2, "disagree": 0}, "on_each_pair's_order": {"agree": 1, "disagree": 0}}, "all methods": {"on_each_member's_sign": {"agree": 2, "disagree": 0}, "on_each_pair's_order": {"agree": 1, "disagree": 0}}, "HSE06-D3(BJ) against r²SCAN+rVV10": {"on_each_member's_sign": {"agree": 2, "disagree": 0}, "on_each_pair's_order": {"agree": 1, "disagree": 0}, "mean_difference": 0.245, "mean_absolute_difference_as_percent_of_the_mean_size": 12.2, "mean_absolute_difference_in_changes_between_members_as_percent_of_their_mean_size": 2.4}, "rev-vdW-DF2 against r²SCAN+rVV10": {"on_each_member's_sign": {"agree": 2, "disagree": 0}, "on_each_pair's_order": {"agree": 1, "disagree": 0}, "mean_difference": 0.46, "mean_absolute_difference_as_percent_of_the_mean_size": 22.8, "mean_absolute_difference_in_changes_between_members_as_percent_of_their_mean_size": 14.6}, "ωB97M-V against r²SCAN+rVV10": {"on_each_member's_sign": {"agree": 2, "disagree": 0}, "on_each_pair's_order": {"agree": 1, "disagree": 0}, "mean_difference": 0.125, "mean_absolute_difference_as_percent_of_the_mean_size": 6.2, "mean_absolute_difference_in_changes_between_members_as_percent_of_their_mean_size": 2.4}, "RPBE against r²SCAN+rVV10": {"on_each_member's_sign": {"agree": 2, "disagree": 0}, "on_each_pair's_order": {"agree": 1, "disagree": 0}, "mean_difference": 1.83, "mean_absolute_difference_as_percent_of_the_mean_size": 90.8, "mean_absolute_difference_in_changes_between_members_as_percent_of_their_mean_size": 48.8}}}, {"quantity": "the reaction energy, in eV", "methods_and_checks": ["A model of a step in thermal atomic layer etching. Materials and reagents are varied systematically, so this pair needn't be a known or workable etch. A star marks what is bound to the surface. Each gas is the one written molecule, though some would condense or form dimers, as those of Al and Ga do strongly. Plane-wave PAW DFT on slabs in the DFT code, with no zero-point terms. A learned potential proposed the structures, r²SCAN+rVV10 converged them, and any other method is a single point on those. This sort missed our check against the temperatures at which chlorosilanes begin to exchange Cl for F on fluoride powders, which tests only an order. Over 14 cases, the path's highest point over the free reagent in r²SCAN+rVV10 put 16 of 22 like pairs (73%) in the measured order, where the mark was 75% and chance gives 50%. No other reagent or sort of surface was tested. Si(CH₃)₄, which doesn't react, lay above SiCl₄ on 5 of the 5 fluorides that have both values, where the mark was 5 of 6. No single step's measured barrier was found. RPBE has no dispersion term, so can put a state that dispersion binds, as it does a large adsorbed molecule, far too high. The methods' agreement is therefore also counted without it. A search with twice the effort and another seed led DFT to a highest saddle or a product over 0.1 eV lower in 8 of 28 repeated cases (by up to 1.19 eV), and to another sort of outcome in 3. On bare oxides alone, it found a lower one in 4 of 7. "], "members": [{"member": "CH₃", "note": "F* + Al(CH₃)₃ → CH₃* + AlF(CH₃)₂. The surface after is in the lowest form that was found with the ligand on that atom, and not the path's own. In that form the metal atom has moved by 1.6 Å, and the value includes that. Its own record lists a doubt.", "r²SCAN+rVV10": 0.03, "rev-vdW-DF2": -0.37, "RPBE": -0.65, "HSE06-D3(BJ)": -0.12, "ωB97M-V": -0.01}, {"member": "Cl", "note": "F* + AlCl(CH₃)₂ → Cl* + AlF(CH₃)₂. The surface after is in the lowest form that was found with the ligand on that atom, and not the path's own. Its own record lists a doubt.", "r²SCAN+rVV10": -0.47, "rev-vdW-DF2": -0.53, "RPBE": -0.29, "HSE06-D3(BJ)": -0.45, "ωB97M-V": -0.5}], "agreement": {"margin": 0.03, "all methods but RPBE": {"on_each_member's_sign": {"agree": 1, "disagree": 0, "too_close_to_tell": 1}, "on_each_pair's_order": {"agree": 1, "disagree": 0}}, "all methods": {"on_each_member's_sign": {"agree": 1, "disagree": 0, "too_close_to_tell": 1}, "on_each_pair's_order": {"agree": 0, "disagree": 1}}, "rev-vdW-DF2 against r²SCAN+rVV10": {"on_each_member's_sign": {"agree": 1, "disagree": 0, "too_close_to_tell": 1}, "on_each_pair's_order": {"agree": 1, "disagree": 0}, "mean_difference": -0.23, "mean_absolute_difference_as_percent_of_the_mean_size": 92.0, "mean_absolute_difference_in_changes_between_members_as_percent_of_their_mean_size": 68.0}, "HSE06-D3(BJ) against r²SCAN+rVV10": {"on_each_member's_sign": {"agree": 1, "disagree": 0, "too_close_to_tell": 1}, "on_each_pair's_order": {"agree": 1, "disagree": 0}, "mean_difference": -0.065, "mean_absolute_difference_as_percent_of_the_mean_size": 34.0, "mean_absolute_difference_in_changes_between_members_as_percent_of_their_mean_size": 34.0}, "ωB97M-V against r²SCAN+rVV10": {"on_each_member's_sign": {"agree": 1, "disagree": 0, "too_close_to_tell": 1}, "on_each_pair's_order": {"agree": 1, "disagree": 0}, "mean_difference": -0.035, "mean_absolute_difference_as_percent_of_the_mean_size": 14.0, "mean_absolute_difference_in_changes_between_members_as_percent_of_their_mean_size": 2.0}, "RPBE against r²SCAN+rVV10": {"on_each_member's_sign": {"agree": 1, "disagree": 0, "too_close_to_tell": 1}, "on_each_pair's_order": {"agree": 0, "disagree": 1}, "mean_difference": -0.25, "mean_absolute_difference_as_percent_of_the_mean_size": 172.0, "mean_absolute_difference_in_changes_between_members_as_percent_of_their_mean_size": 172.0}}}]}